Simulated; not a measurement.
{"formula": "Fe3IrPt2", "space_group": "P4/mmm", "property": "electric field gradients and quadrupole couplings", "method": {"name": "r²SCAN", "program": "dft", "known_error": "These runs use the DFT code's usual PAW data, as the ground state did."}, "notes": ["The gradients are for atoms at rest. Vzz is the tensor's principal value of largest size. A coupling is the size of eQVzz/h, for the isotope's tabulated quadrupole moment Q (Stone, IAEA, INDC(NDS)-0833, 2021). A site's number counts its element's sites in the structure's order.", "Spin–orbit coupling is left out, which can move the gradients at and beside Ir and Pt. In our tests it moved some heavy elements' by next to nothing, and Bi's in Bi₂Se₃ by over half.", "We haven't compared a gradient at Pt with measurement, so the known error doesn't cover it.", "The gradients are those of the magnetic state, whose order, uneven filling of the orbitals or slight distortion can give a site a gradient or an asymmetry that the structure's symmetry forbids. Where it makes a site's atoms differ, the largest is given. An NQR line leaves out the hyperfine field of that order, which would split it.", "The remaining notes are on the crystal's structure and ground state.", "r²SCAN puts the magnetic metals Cr, Fe and Co too low in energy beside many of their compounds, so one that has been made can seem unstable, most of all where that element is among its competing phases.", "r²SCAN can give a metal moments that are too large, or that the real one lacks, and can choose the wrong order."], "structure": {"cell": {"a": 2.777, "c": 10.668}, "sites": [["Fe", "1a", 0, 0, 0], ["Fe", "2g", 0, 0, 0.3405], ["Ir", "1d", 0.5, 0.5, 0.5], ["Pt", "2h", 0.5, 0.5, 0.1676]], "relaxed_in": "r²SCAN", "starting_structure": "a calculated one from the Alexandria database"}, "values": {"sites": {"Fe1": {"Vzz_1e21_V_per_m2": null}, "Fe2": {"Vzz_1e21_V_per_m2": 0.8, "asymmetry": 0.0}, "Ir": {"Vzz_1e21_V_per_m2": 3.86, "asymmetry": 0.0, "Vzz_axis": "along c", "isotope": "191Ir", "quadrupole_coupling_size_MHz": 76.2, "highest_NQR_line_MHz": 38.1}, "Pt": {"Vzz_1e21_V_per_m2": 5.19, "asymmetry": 0.0}}}, "ground_state": {"method": "r²SCAN", "program": "dft", "energy_above_hull_meV_per_atom": 1, "magnetic_order": "antiferromagnetic"}, "notes_on_the_results": {"notes": ["In 10²¹ V/m², Vzz comes out as +0.25 (asymmetry 0.00) at Fe1. That isn't given as a value, since it changes much with the k-points.", "By Löwdin's projections in the DFT code, Ir's d orbitals hold 8.09 electrons, and dxy + dx²−y² − (dxz + dyz)/2 − dz² is −0.13, with z along the axis of Vzz. These counts move charge from anions to cations, so they compare only between sites with like neighbours, and to about 0.03 electron. A positive imbalance makes Vzz more positive, but uneven p orbitals, which aren't counted, often outweigh it.", "The gradient at Pt is what is left of large parts that cancel.", "The gradient at Ir is less sure than the known error says.", "At Fe2 and Pt, a coarser mesh of k-points may change the gradient by up to a quarter, or by 0.04 × 10²¹ V/m² where it is small."]}, "run_times": {"this_property": ["r²SCAN single point with electric field gradients (12 atoms, 1,152 k-points, spin-polarised): 48 s on 16 vCPUs (Intel Xeon).", "r²SCAN single point with electric field gradients on a coarser k-mesh as a check (12 atoms, 675 k-points, spin-polarised): 6.7 min on 4 vCPUs (Intel Xeon).", "r²SCAN single point (12 atoms, 675 k-points, spin-polarised): 34 s on 16 vCPUs (AMD EPYC).", "Together these used 49 vCPU-minutes."]}}